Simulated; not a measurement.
{"formula": "C8H4Cl2CuN2S4", "space_group": "C2/m", "property": "relaxed structure and formation energy", "method": {"name": "r²SCAN+rVV10", "program": "dft", "known_error": "On molecular and organic crystals with hydrogen in our tests, none with a Hubbard U, it put 14 formation energies 0.1 eV per atom below their measured enthalpies, and made volumes 5% too small, on average. Its competing phases and elements may have used any of our builds. Put on one zero, their energies agreed within 0.13 meV per atom in nine of ten, but about one magnetic run in fifty ended in another state."}, "notes": ["The hull is built from a list of measured and predicted phases of these elements, in the same method. Most of those were relaxed by a learned potential and then loosely by DFT, which in a few left the potential's cell as it was.", "In our tests the cohesive energies of 22 transition metals missed by 0.4 eV per atom on average, and a compound carries its elements' errors in proportion.", "The states at the Fermi level are averaged over about 0.1 eV.", "An organic compound can lie far above the hull and still keep, since its bonds change only over high barriers.", "The groups are judged by their atoms' distances, and leave out bonds to metals.", "A label such as C1 counts that element's sites, in the structure's order.", "The formation energy is relative to fcc Cu, graphite, N₂ molecules, H₂ molecules, orthorhombic S₈ and Cl₂ molecules.", "Our list of phases has no other structure of this formula, so none was compared.", "r²SCAN binds monovalent Cu in halides too weakly against divalent Cu and the metal, by 0.3 to 0.5 eV for each Cu atom in our tests against measurement. So it makes the real CuCl, CuBr and CuI unstable, and halides with less Cu too stable.", "Without a U, r²SCAN+rVV10 can turn an insulating salt or complex with moments into a metal.", "r²SCAN+rVV10 can give a metal moments that are too large, or that the real one lacks, and can choose the wrong order."], "caution": "Some of these results are doubtful; see the notes after them.", "values": {"formation_energy_eV_per_atom": 0.025, "energy_above_hull_meV_per_atom": 301, "cohesive_energy_eV_per_atom": 4.72, "band_gap_eV": 0.0, "states_at_fermi_level_per_eV_per_atom": 0.21, "unenhanced_sommerfeld_coefficient_mJ_per_K2_per_mol_of_atoms": 0.49, "density_g_per_cm3": 2.22, "volume_Å3_per_atom": 13.95, "magnetic_order": "ferromagnetic", "kind_of_order_is_decided_in_this_method": false, "net_moment_μB_per_formula_unit": 0.99, "covalent_groups_of_non_metals_per_formula_unit": {"C8H4N2S4": 1}, "dimensions_of_bonding": 1, "is_polar": false, "nearest_neighbours_Å": {"C–H": 1.08, "C–N": 1.33, "C–C": 1.34, "C–S": 1.73, "Cu–N": 2.03, "Cu–Cl": 2.26}, "neighbours": {"Cu": "2 N at 2.03 Å (175° apart) and 3 Cl (1 at 2.26, 1 at 2.31 and 1 at 2.70 Å) [CuN₂Cl₃ square pyramid]", "C1 and C2": "1 C at 1.36 Å and 2 S at 1.75 Å", "C3": "1 N at 1.33 Å, 1 C at 1.42 Å (N–C–C 121°) and 1 S at 1.73 Å", "C4": "1 H at 1.08 Å, 1 N at 1.35 Å and 1 C at 1.37 Å (N–C–C 122°)", "C5": "1 H at 1.08 Å, 1 C at 1.34 Å and 1 S at 1.73 Å (C–C–S 118°)", "N": "2 C at 1.33 and 1.35 Å (117° apart) and 1 Cu at 2.03 Å", "H1 and H2": "1 C at 1.08 Å", "S1 and S2": "2 C at 1.73 to 1.75 Å (94 to 95° apart)", "Cl1": "2 Cu at 2.31 and 2.70 Å (88° apart)", "Cl2": "1 Cu at 2.26 Å"}, "shortest_distances_of_other_pairs_Å": {"Cu–C": 2.95, "Cu–Cu": 3.51}, "lowest_mixture_of_other_formulas": [{"formula": "C", "share_of_atoms": 0.381}, {"formula": "NH4Cl", "space_group": "P-43m", "share_of_atoms": 0.286, "formation_energy_eV_per_atom": -0.706, "structure_is_from": "the Materials Project"}, {"formula": "S", "share_of_atoms": 0.143}, {"formula": "CuCl2", "space_group": "C2/m", "share_of_atoms": 0.071, "formation_energy_eV_per_atom": -0.804, "structure_is_from": "the Materials Project"}, {"formula": "CuS2", "space_group": "Pnnm", "share_of_atoms": 0.071, "formation_energy_eV_per_atom": -0.214, "structure_is_from": "the Materials Project"}, {"formula": "N2", "space_group": "P4_2/mnm", "share_of_atoms": 0.048, "formation_energy_eV_per_atom": -0.047, "structure_is_from": "the Materials Project"}], "energy_above_that_mixture_meV_per_atom": 301}, "measured": ["Measured at 298 K: a = 13.802 Å, b = 6.873 Å, c = 13.314 Å and β = 103.03° (Inorganic Chemistry, 2008; COD 4304466). The relaxed volume is 4.8% smaller. In the measured cell, the relaxed fractional coordinates put every atom but H within 0.18 Å of its measured place, and every H within 0.26 Å. A measured place of H is often rough, above all where it was found with X-rays, which hardly see H and put it too near the atom that it is bonded to.", "Measured: volume 14.65 Å³/atom (298 K, diffraction)."], "structure": {"cell": {"a": 13.236, "b": 6.855, "c": 13.215, "beta": 102.32}, "sites": [["Cu", "4i", 0.0533, 0, 0.3893], ["C", "4i", 0.3744, 0, 0.0191], ["C", "4i", 0.3998, 0, 0.1245], ["C", "8j", 0.0046, 0.3965, 0.6952], ["C", "8j", 0.1125, 0.3999, 0.4593], ["C", "8j", 0.1742, 0.4026, 0.1731], ["N", "8j", 0.0512, 0.2964, 0.3831], ["H", "8j", 0.1604, 0.319, 0.5217], ["H", "8j", 0.1948, 0.3101, 0.2408], ["S", "8j", 0.0815, 0.285, 0.8021], ["S", "8j", 0.143, 0.2859, 0.0544], ["Cl", "4i", 0.1181, 0, 0.5974], ["Cl", "4i", 0.2, 0, 0.3276]], "relaxed_in": "r²SCAN+rVV10", "before_relaxation": {"source": "a measured one from the Crystallography Open Database", "space_group": "C2/m", "cell": {"a": 13.802, "b": 6.873, "c": 13.314, "beta": 103.03}, "sites": [["Cu", "4i", 0.0505, 0, 0.3867], ["C", "4i", 0.3741, 0, 0.0192], ["C", "4i", 0.3986, 0, 0.1227], ["C", "8j", 0.0072, 0.3959, 0.6984], ["C", "8j", 0.1082, 0.4019, 0.455], ["C", "8j", 0.1741, 0.404, 0.1723], ["N", "8j", 0.0482, 0.2967, 0.3788], ["H", "8j", 0.1554, 0.3322, 0.5033], ["H", "8j", 0.1957, 0.3213, 0.2319], ["S", "8j", 0.0848, 0.2853, 0.8035], ["S", "8j", 0.1435, 0.2863, 0.0548], ["Cl", "4i", 0.1108, 0, 0.5984], ["Cl", "4i", 0.1954, 0, 0.3392]]}}, "notes_on_the_results": {"notes": ["DFT reaches this structure both by itself and after a learned potential has taken the relaxation's first steps. No distortion of lower symmetry was looked for, except any that an order of spins or orbitals brings, so the crystal may be unstable against one.", "Another state ties with parallel spins, which are shown by convention.", "Through its 2 N and 3 Cl, Cu shares an edge with 1 Cu. That count leaves out C and S.", "The strongest bonds, judged by their lengths, form chains, and the shortest contact between those is H–Cl at 2.41 Å. Between atoms other than H it is C–C at 3.22 Å.", "The magnetic order is undecided, since the lowest states are too close to rank with confidence.", "Any gap is under 0.05 eV. Its Fermi level lies about 0.5 eV above a gap of about 0.6 eV, with 4 electrons between them for every 42 atoms, and about 0.2 eV below a gap of about 0.6 eV, with 2 holes between them for every 42 atoms."]}, "run_times": {"relaxation_and_ground_state": ["The learned potential PET-MAD, first guess at the structure, which DFT may not use (42 atoms): 30 s on 4 vCPUs (AMD EPYC).", "r²SCAN+rVV10 single point, 18 runs: from 14 s (42 atoms, 16 k-points, spin-polarised) to 84 s (84 atoms, 50 k-points, spin-polarised, light settings) on 16 vCPUs (AMD EPYC), summing to 13 min.", "r²SCAN+rVV10 relaxation, 6 runs (spin-polarised): from 21 s (42 atoms, 24 k-points, 2 steps) to 3.0 min (42 atoms, 72 k-points, 13 steps) on 16 vCPUs (AMD EPYC), summing to 9.1 min.", "r²SCAN+rVV10 single point with band energies, 2 runs (42 atoms, 180 k-points, spin-polarised): 61 s (bands at 19 k-points) and 2.3 min (bands at 115 k-points) on 16 vCPUs (AMD EPYC).", "Together these used 6.8 vCPU-hours."]}}